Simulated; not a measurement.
{"formula": "LuNiPb", "space_group": "P-62m", "property": "shifts of the vibrations at Γ with pressure", "method": {"name": "harmonic modes at Γ, from force constants by perturbation theory in r²SCAN, in cells with 2% less and more volume, with the shape and atoms relaxed", "program": "The DFT code, with our own scripts for the modes and their slopes", "known_error": "In our only test on a metal, Sb, the slope was nearly twice the measured one, while in 14 insulators without moments, half of 62 measured slopes, all under 10 cm⁻¹ per GPa, were met within 0.4."}, "notes": ["A Grüneisen parameter is −d ln ν/d ln V, and a slope is that times the frequency over the bulk modulus, both at zero pressure and 0 K.", "In our tests, two codes' Grüneisen parameters differed by up to 0.15 for lines above 170 cm⁻¹, and mostly by up to 0.4 for those from 90 to 150, and none under 90 was compared. For a line near 90 cm⁻¹ that pressure softens fast, they were −5.9 and −4.4.", "In our tests on 20 non-magnetic metals in r²SCAN, 1.5 times the k-points along each axis changed the highest line's Grüneisen parameter by 3% or less in 18, and by 10 and 14% in the other two.", "The k-points can move a metal's low modes far: in our tests a denser mesh raised one by half in one metal, and made a large imaginary one real in another.", "The vibrations are calculated without spin–orbit coupling, which can shift them with such heavy atoms."], "caution": "Some of these results are doubtful; see the notes after them.", "structure": {"cell": {"a": 7.447, "c": 3.705}, "sites": [["Lu", "3f", 0.3984, 0, 0], ["Ni", "1a", 0, 0, 0], ["Ni", "2d", "1/3", "2/3", 0.5], ["Pb", "3g", 0.7312, 0, 0.5]], "relaxed_in": "r²SCAN", "starting_structure": "a calculated one from the Materials Project"}, "values": {"highest_mode_slope_cm-1_per_GPa": 4.2, "highest_mode_gruneisen_parameter": 2.34, "least_gruneisen_parameter_of_modes_from_50_cm-1": 1.2, "modes": [{"frequency_cm-1": 56, "symmetry": "A2′", "allowed_in": "neither Raman nor infrared", "gruneisen_parameter": 2.3, "slope_cm-1_per_GPa": 1.3, "kinetic_energy_and_motion": "Pb 50%, Lu 50%"}, {"frequency_cm-1": 74, "symmetry": "A1′", "allowed_in": "Raman", "gruneisen_parameter": 2.1, "slope_cm-1_per_GPa": 1.6, "kinetic_energy_and_motion": "Lu 63%, Pb 37%"}, {"frequency_cm-1": 78, "symmetry": "E″", "allowed_in": "Raman", "gruneisen_parameter": 2.2, "slope_cm-1_per_GPa": 1.7, "kinetic_energy_and_motion": "Pb 61%, Lu 39%"}, {"frequency_cm-1": 82, "symmetry": "E′", "allowed_in": "Raman and infrared", "gruneisen_parameter": 2.2, "slope_cm-1_per_GPa": 1.9, "kinetic_energy_and_motion": "Lu 78%, Pb 19%"}, {"frequency_cm-1": 96, "symmetry": "E″", "allowed_in": "Raman", "gruneisen_parameter": 1.8, "slope_cm-1_per_GPa": 1.8, "kinetic_energy_and_motion": "Lu 61%, Pb 39%"}, {"frequency_cm-1": 99, "symmetry": "E′", "allowed_in": "Raman and infrared", "gruneisen_parameter": 1.4, "slope_cm-1_per_GPa": 1.4, "kinetic_energy_and_motion": "Pb 79%"}, {"frequency_cm-1": 105, "symmetry": "A2″", "allowed_in": "infrared", "gruneisen_parameter": 1.2, "slope_cm-1_per_GPa": 1.3, "kinetic_energy_and_motion": "Pb 40%, Lu 31%, Ni 29%"}, {"frequency_cm-1": 120, "symmetry": "A1″", "allowed_in": "neither Raman nor infrared", "gruneisen_parameter": 2.1, "slope_cm-1_per_GPa": 2.6, "kinetic_energy_and_motion": "Ni 100%"}, {"frequency_cm-1": 125, "symmetry": "A2″", "allowed_in": "infrared", "gruneisen_parameter": 2.6, "slope_cm-1_per_GPa": 3.3, "kinetic_energy_and_motion": "Ni 69%, Lu 30%"}, {"frequency_cm-1": 129, "symmetry": "E′", "allowed_in": "Raman and infrared", "gruneisen_parameter": 1.9, "slope_cm-1_per_GPa": 2.5, "kinetic_energy_and_motion": "Lu 73%, Pb 18%"}, {"frequency_cm-1": 131, "symmetry": "A2′", "allowed_in": "neither Raman nor infrared", "gruneisen_parameter": 1.8, "slope_cm-1_per_GPa": 2.4, "kinetic_energy_and_motion": "Lu 50%, Pb 50%"}, {"frequency_cm-1": 143, "symmetry": "A1′", "allowed_in": "Raman", "gruneisen_parameter": 1.9, "slope_cm-1_per_GPa": 2.7, "kinetic_energy_and_motion": "Pb 63%, Lu 37%"}, {"frequency_cm-1": 150, "symmetry": "E′", "allowed_in": "Raman and infrared", "gruneisen_parameter": 2.3, "slope_cm-1_per_GPa": 3.6, "kinetic_energy_and_motion": "Ni 91%"}, {"frequency_cm-1": 160, "symmetry": "E′", "allowed_in": "Raman and infrared", "gruneisen_parameter": 2.4, "slope_cm-1_per_GPa": 3.9, "kinetic_energy_and_motion": "Ni 84%, Pb 15%"}, {"frequency_cm-1": 171, "symmetry": "E′", "allowed_in": "Raman and infrared", "gruneisen_parameter": 2.19, "slope_cm-1_per_GPa": 3.9, "kinetic_energy_and_motion": "Ni 87%"}, {"frequency_cm-1": 176, "symmetry": "A2″", "allowed_in": "infrared", "gruneisen_parameter": 2.34, "slope_cm-1_per_GPa": 4.2, "kinetic_energy_and_motion": "Ni 89%"}], "bulk_modulus_GPa": 97, "percent_change_of_axes_for_1_percent_of_volume": {"a": 0.28, "c": 0.44}}, "ground_state": {"method": "r²SCAN", "program": "dft", "energy_above_hull_meV_per_atom": 5, "magnetic_order": "none"}, "notes_on_the_results": {"notes": ["If it's really a metal, free electrons largely hide the infrared lines.", "Its harmonic spectrum, by frozen waves, has a mode of 20i cm⁻¹ at A, so the crystal may distort at 0 K, and all of this is for the undistorted structure.", "The remaining notes are on the crystal's structure and ground state.", "The crystal lies 5 meV per atom above another structure of this formula, one from our own calculations in space group F-43m."]}, "run_times": {"this_property": ["r²SCAN relaxation in a fixed cell, 7 runs (9 atoms, 637 k-points): from 10 s (2 steps) to 31 s (3 steps) on 16 vCPUs, summing to 2.4 min.", "r²SCAN DFPT Γ-point phonons with their ground state, 3 runs (9 atoms, 637 k-points): 49 to 61 min each on 16 vCPUs (Intel Xeon), summing to 2.7 h.", "Together these used 45 vCPU-hours."]}}